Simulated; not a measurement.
{"formula": "Sn(AsO4)F", "space_group": "Pnma", "property": "large polarons", "method": {"name": "r²SCAN, by Fröhlich's model and Feynman's solution of it, from the band masses, the Born charges and the vibrations at Γ", "program": "dft", "known_error": "In our tests on six simple semiconductors and halides, the electrons' coupling lay within 20% of the value that follows from measurements in five (listed by Devreese, arXiv:cond-mat/0004497) and was half of it in CuCl (whose measured phonon we took from memory), and holes, edges of d or f bands and compounds of Pb, Bi or Po weren't tested."}, "notes": ["Spin–orbit coupling is left out. Where an edge is made of the levels of Sn or As, other than s levels, it can change that carrier's mass severalfold, and the other values change with the mass.", "Masses are in electron masses, at the polar phonons' energy from each band edge, and α is the Fröhlich coupling. The model leaves out short-range forces, which can trap a carrier whatever its α.", "The remaining notes are on the crystal's structure and ground state.", "The gap in r²SCAN is typically 20 to 30% too narrow, by our tests."], "caution": "Some of these results are doubtful; see the notes after them.", "values": {"electron_frohlich_coupling": 1.87, "electron_polaron_binding_meV": 113, "electron_polaron_mass_m_e": 0.54, "hole_frohlich_coupling": 5.26, "hole_polaron_binding_meV": 334, "hole_polaron_mass_m_e": null, "mean_longitudinal_polar_phonon_meV": 59}, "structure": {"cell": {"a": 7.867, "b": 6.596, "c": 7.503}, "sites": [["Sn", "4c", 0.1234, 0.25, 0.2479], ["As", "4c", 0.3732, 0.25, 0.8711], ["O", "4c", 0.0532, 0.25, 0.5062], ["O", "4c", 0.1934, 0.25, 0.9911], ["O", "8d", 0.1262, 0.5519, 0.2312], ["F", "4c", 0.3732, 0.25, 0.3324]], "relaxed_in": "r²SCAN", "starting_structure": "a guess, made by putting other elements into another crystal's structure, and relaxing or resizing it with learned potentials"}, "ground_state": {"method": "r²SCAN", "program": "dft", "energy_above_hull_meV_per_atom": 0, "magnetic_order": "none"}, "notes_on_the_results": {"notes": ["ε∞ is 2.97 and ε₀ is 6.95, and 1/ε∞ − 1/ε₀, as a mean over directions, is 0.191. The longitudinal polar modes that screen most lie between 30 and 121 meV. One mean stands for them only roughly.", "Electrons, at Γ: the conductivity mass is 0.38, and α uses ⟨√m⟩² = 0.38. Summed over the polar modes, α is 1.87, and with a mean phonon of 59 meV the length √(ħ/2mω) is 13.0 Å. The polaron is bound by 113 meV, and its mass is 0.54.", "Holes, at Γ: the conductivity mass is 2.6, and α uses ⟨√m⟩² = 2.9. Summed over the polar modes, α is 5.26, and with a mean phonon of 59 meV the length √(ħ/2mω) is 4.7 Å. The polaron is bound by 334 meV, and its mass is 17. With the band's anisotropy, the coupling is taken to add to the polaron's mass as α = 5.94 would in a round band. By direction and band, the masses run from about 1.6 to 7.0 or more, so one mass stands for them only roughly. The polaron's mass counts as no value, since at so strong a coupling it rises steeply with any error in α, and the carrier may trap itself.", "The lowest vibration at Γ, at 16 cm⁻¹, is too near zero to tell whether the crystal would distort."]}, "run_times": {"this_property": ["r²SCAN DFPT Γ-point phonons, permittivity and Born charges with their ground state (28 atoms, 36 k-points, further k-points of its own for the field's response): 87 s on 16 vCPUs (AMD EPYC).", "r²SCAN single point with band energies (28 atoms, 36 k-points, bands at 56 k-points): 15 s on 16 vCPUs (AMD EPYC).", "r²SCAN single point with band energies, 3 runs (28 atoms, 36 k-points): from 20 s (bands at 10 k-points) to 22 s (bands at 11 k-points) on 4 vCPUs (AMD EPYC), summing to 63 s.", "Together these used 31 vCPU-minutes."]}}